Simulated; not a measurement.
{"formula": "Y2OI3", "space_group": "C2/m", "property": "refractive index and optical absorption", "method": {"name": "r²SCAN+rVV10 by independent particles, moved to HSE06's gap, without excitons, local fields, phonons or spin–orbit coupling", "program": "dft", "known_error": "In our tests on 54 crystals with direct gaps over 1.2 eV, it missed the refractive index measured below the gap by 3% on average, while Abbe numbers were about a quarter too high, and absorption near the edge was often only half the measured."}, "notes": ["Local fields would lower the index and the absorption most for light polarised perpendicular to its chains. If p, d or f levels of I form a band edge, spin–orbit coupling mixes them, which can brighten a weak or forbidden transition, though not one that parity forbids, and can shrink the spread between polarisations.", "Coordinates of k are in the reciprocal axes of the conventional cell."], "caution": "Some of these results are doubtful; see the notes after them.", "values": {"refractive_index_at_long_wavelengths": 2.34, "electronic_permittivity": 5.5, "refractive_index_at_589_nm": 2.2, "refractive_index_at_589_nm_by_polarisation": {"at 11° from a": 1.41, "at 32° from c": 2.49, "along b": 2.52}, "birefringence_at_long_wavelengths": 0.213, "birefringence_at_589_nm": 1.109, "abbe_number": null, "onset_of_direct_absorption_at_1_per_μm_eV": 1.41, "onset_above_band_gap_eV": 0.5, "onset_of_direct_absorption_at_10_per_μm_eV": 1.58, "direct_absorption_at_589_nm_per_μm": 1.0, "efficiency_of_an_ideal_solar_cell_0.5_μm_thick_by_direct_absorption_percent": 15.3}, "structure": {"cell": {"a": 18.897, "b": 4.033, "c": 10.915, "beta": 110.52}, "sites": [["Y", "4i", 0.0768, 0, 0.4668], ["Y", "4i", 0.4229, 0, 0.2556], ["O", "4i", 0.0466, 0, 0.6462], ["I", "4i", 0.1447, 0, 0.9682], ["I", "4i", 0.295, 0, 0.3677], ["I", "4i", 0.4175, 0, 0.7532]], "relaxed_in": "r²SCAN+rVV10", "starting_structure": "a calculated one from the Alexandria database"}, "ground_state": {"method": "r²SCAN+rVV10", "program": "dft", "energy_above_hull_meV_per_atom": 42, "magnetic_order": "none"}, "notes_on_the_results": {"notes": ["Every transition is moved up by 0.37 eV, which makes the least direct gap 1.41 eV, as in HSE06. The band gap in HSE06 is 0.90 eV, and without phonons nothing is absorbed between the two.", "The transition across r²SCAN+rVV10's least direct gap, at the zone-boundary point k = (0.5, 0.5, 0), is weak: its Kane energy 2|p|²/m is 0.06 eV, as a mean over polarisations. The first transition at that point whose mean Kane energy is 1 eV or more lies 2.37 eV higher.", "Some polarisation reaches 1 per μm at 1.41 eV, and each has done so by 2.16 eV. But they don't all reach it at once until 2.50 eV.", "Up to 8 eV, the mean ε₂, smoothed by 0.1 eV, has peaks of 4.3 at 1.7 eV, 3.5 at 3.2 eV and 7.4 at 7.7 eV.", "Light of 589 nm lies above the direct gap, so the index there is the real part of a complex one, which we haven't tested and which can change fast with the wavelength. The mean index rises by 0.7759 from 656 to 486 nm, for an Abbe number of 1.6, which doesn't count, since the crystal absorbs at or near those wavelengths.", "Sunlight (AM1.5G) offers 52.1 mA/cm² above the band gap of 0.90 eV, of which a film 500 nm thick on a mirror, with no reflection at its front, absorbs 27.6 by direct transitions. With only the radiative loss of a perfect absorber with that gap, a film's efficiency would be 15.3%. With so indirect a gap a real film also absorbs with a phonon's help, as silicon does, and could be far more efficient.", "The onsets share the error of HSE06's gap. In our tests on 27 semiconductors to which it gave under 1 eV, HSE06 missed the measured gap by 0.2 eV on average.", "The remaining notes are on the crystal's structure and ground state.", "At its size, the gap in r²SCAN+rVV10 is typically 20 to 40% too narrow, by our tests, and can be under half the real one."]}, "run_times": {"this_property": ["HSE06 single point with band energies (12 atoms, 60 k-points, bands at 4 k-points): 79 s on 32 vCPUs (Intel Xeon).", "r²SCAN+rVV10 single point with independent-particle optics (12 atoms, 96 k-points, 167 bands, k·p interpolation between the k-points): 25 s on 16 vCPUs (AMD EPYC).", "r²SCAN+rVV10 single point with independent-particle optics (12 atoms, 96 k-points, 1 k-point for the optics, 40 empty bands): 17 s on 16 vCPUs (AMD EPYC).", "Together these used 53 vCPU-minutes."]}}